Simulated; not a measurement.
{"what": "The least recoil energy that knocks GeH₂ off a surface, as in sputtering and in the ion step of plasma atomic layer etching", "surface": "Si₀.₅Ge₀.₅(100)-(2×1), with one H on each dimer atom, then modified (added HCl: 6 in the cell, or 4.9 per nm²)", "kick": "It's given to the group GeH₂, led by its Ge, along the outward normal.", "series": "Other records change the material, its ending, the modifier, its coverage, the kicked atoms or the angle.", "method": "Born–Oppenheimer molecular dynamics in plane-wave PAW DFT, with r²SCAN in VASP, a cutoff of 400 eV and no dipole correction. It has a shifted 2×2 mesh, Gaussian smearing of 0.08 eV, whose free energy it follows, and the PAW files Cl, Ge, H and Si.", "search": "The kicked atoms are given one common velocity, and the rest start still, at 0 K. Velocity Verlet moves them on VASP's forces, with no thermostat and a time step that keeps each move under about 0.1 Å. As bonds stretch, the electrons are solved again from spin-polarised starts, and a lower state is taken. A trial near the threshold then goes back to about where that state became the lower. The energy that it still gains is added to the outward motion of the kicked atoms and their ligands. A trial ends once the leading atom has turned back, or has come clear, with whatever it carries, by 2.5 Å more than the covalent radii's sum and at least 4 Å, or by 0.8 Å less once it's over the whole slab and pulled by under 0.2 eV/Å. One that does neither in 1.6 ps or 700 steps, or that nears the slab's next image, counts as not leaving. One that is clear counts as leaving if it has energy to spare. That is its kinetic energy along the normal, less the binding that remains and the numerical drift of the total energy, of which a hot molecule, or one with atoms that weren't kicked, is charged only its rise's share. The binding comes from the slab and the fragment calculated apart, each neutral and as it stands. Kicks are tried until one that takes it off and one that doesn't lie within 6%. That assumes that a stronger kick never does less, which can fail where the atom runs into others or can take them with it. Where that seemed likely, a weaker kick was tried too.", "limits": "This is one site and one direction, and counts only the first flight. What leaves is taken to be neutral, and the electrons stay in their lowest state that was found. Their total spin is free to change, which a real flight may be too quick for, and would then cost more. There are no vibrations, which would spread the threshold, and no spin–orbit coupling, which would lower it for a heavy open-shell atom. It isn't the ion energy at which sputtering begins, since an ion passes on only part of its energy, and that has to be turned outwards.", "check_against_measurements": "Three thresholds in r²SCAN were checked against electron-beam damage. A threshold's largest part is the energy to free an atom, which was checked by 24 elements' cohesive energies, without zero-point or spin–orbit terms. In r²SCAN those are a mean of 0.36 eV (6%) off, and the differences between elements 0.51 eV (25%), of which 94% have the right sign. The three thresholds meet the marks that were set beforehand, and those differences miss theirs, of 20%. Neither check has a surface of this sort, so it's unchecked.", "slab": "Cl₆Ge₂₈H₃₀Si₂₈, over 122 Å². The slab was cut from the bulk crystal, with 7 atomic layers and an H-capped back. The lowest 2 layers and their H are held. Of the surface before its modification: The alloy is one random arrangement, with each layer half Ge and every dimer Si–Ge, whereas Ge gathers at a real face. The modified layer is the lowest, in r²SCAN+rVV10 in our DFT code, of those that learned potentials proposed after 13,200 trial structures. A plasma leaves a layer that is less ordered, and often thicker. Its lattice is r²SCAN+rVV10's, from our DFT code. Its free atoms were relaxed in r²SCAN in VASP, to a largest force of 0.04 eV/Å.", "threshold_in_r²SCAN": {"eV": 5.68, "between_eV": [5.527, 5.831], "found": "as the middle of those two kicks, to within 2.7%", "the_Ge_leaves_just_above_it_as": "GeH₂", "ratio_to_the_frozen_removal_energy": 1.29}, "the_kicked_atoms": {"about": "In r²SCAN, before the kick. Bonds are judged by distance, up to 1.25 times the covalent radii's sum, but none is counted between a compound's cations, and only one for an H on a non-metal. Bader's charges scatter by about 0.1 e between like atoms, and divide a bond between the host's own atoms unreliably.", "kicked_mass_Da": 74.6, "depth_of_the_Ge_under_the_highest_atom_Å": 3.36, "bonds_to_the_rest_Å": {"Ge–Si": [2.38], "Ge–Ge": [2.42]}, "bonds_within_the_group_Å": {"Ge–H": [1.54, 1.54]}, "Bader_charges_e": {"the_kicked_Ge": 0.47, "the_whole_group": -0.06, "mean_of_the_atoms_that_hold_it": {"Ge": 0.0, "Si": 0.09}}, "the_slab's_gap_on_these_k_points_eV": 1.89}, "frozen_removal_energy": {"about": "The energy to take the kicked atoms far away with every atom frozen, theirs and the slab's, as single points on the r²SCAN structure. The slab and the free atoms are each neutral, and each the lowest that a few starting spins led to. The other methods start from r²SCAN's electronic states, and only rVV10 has long-range dispersion. Nothing relaxes, so it's more than a desorption energy.", "eV": {"r²SCAN": 4.41, "r²SCAN+rVV10": 4.64, "PBEsol": 4.38, "RPBE": 3.5, "HSE06": 4.36}, "the_methods": "agree that it costs energy", "spread_eV": 1.14, "spread_%_of_r²SCAN's": 25.9, "moments_in_r²SCAN_μB": {"free GeH₂": 0, "the slab that is left": 0.0}}, "trials_in_r²SCAN": [{"kick_eV": 5.527, "outcome": "the Ge turned back", "after_fs": 573, "steps_calculated": 287, "highest_rise_of_the_group's_centre_Å": 2.93, "drift_of_the_total_energy_%_of_the_kick": -1.8}, {"kick_eV": 5.831, "outcome": "GeH₂ leaves", "after_fs": 546, "steps_calculated": 265, "highest_rise_of_the_group's_centre_Å": 5.71, "kinetic_energy_along_the_normal_eV": 0.18, "binding_that_remains_eV": 0.04, "spare_eV": 0.15, "drift_of_the_total_energy_%_of_the_kick": -0.9}, {"kick_eV": 6.468, "outcome": "GeH₂ leaves", "after_fs": 299, "steps_calculated": 139, "highest_rise_of_the_group's_centre_Å": 5.9, "kinetic_energy_along_the_normal_eV": 1.03, "binding_that_remains_eV": 0.03, "spare_eV": 1.03, "gained_by_changes_of_spin_state_eV": 0.03, "drift_of_the_total_energy_%_of_the_kick": -0.4}], "the_slowest_flight_that_left": {"about": "In r²SCAN, after the kick of 5.831 eV. The rise, the kinetic energy and the pull are along the normal, for the centre of mass of the kicked atoms with any ligands that hung on them, less any that have broken away. Their moment is that within the PAW spheres, which hold only part of it.", "columns": ["fs", "rise_Å", "kinetic_energy_eV", "the_cell's_potential_energy_eV", "pull_back_eV_per_Å", "moment_μB"], "rows": [[13.99, 0.53, 4.97, 0.82, 2.82, 0.0], [29.39, 1.03, 3.35, 2.2, 3.39, 0.0], [49.19, 1.53, 1.72, 3.51, 2.96, 0.0], [77.79, 2.01, 0.69, 4.4, 1.22, 0.0], [123.2, 2.51, 0.36, 4.65, 0.26, 0.0], [180.55, 3.01, 0.27, 4.56, 0.05, 0.0], [241.94, 3.51, 0.25, 4.62, -0.02, 0.0], [303.91, 4.0, 0.22, 4.47, 0.14, 0.0], [371.77, 4.5, 0.2, 4.48, 0.12, 0.0], [445.34, 5.01, 0.18, 4.5, -0.01, 0.0], [515.44, 5.5, 0.18, 4.32, 0.02, 0.0]], "hardest_pull_eV_per_Å": 3.39, "at_a_rise_of_Å": 0.97, "as_GeH₂_comes_clear": {"angle_from_the_normal_deg": 28, "kinetic_energy_of_its_sideways_motion_eV": 0.05, "kinetic_energy_of_its_rotation_and_vibration_eV": 0.08, "kinetic_energy_of_the_slab_eV": 0.9, "largest_move_of_an_atom_of_the_slab_Å": 1.99}}, "tests_of_the_method": {"The frozen removal energy in r²SCAN on a Γ-centred 3×3 mesh": {"eV": 4.4, "difference_eV": -0.01, "difference_%": -0.2}}, "structure": {"about": "In Å, with atoms counted from 0.", "cell": [[11.067, 0.0, 0.0], [0.0, 11.067, 0.0], [0.0, 0.0, 26.6]], "symbols": ["Si", "Si", "Ge", "Si", "Ge", "Si", "Ge", "Ge", "Ge", "Si", "Ge", "Si", "Si", "Si", "Ge", "Ge", "H", "H", "H", "H", "H", "H", "H", "H", "H", "H", "H", "H", "H", "H", "H", "H", "Si", "Ge", "Ge", "Si", "Ge", "Si", "Si", "Ge", "Si", "Ge", "Si", "Ge", "Si", "Ge", "Ge", "Si", "Ge", "Si", "Si", "Ge", "Si", "Ge", "Ge", "Si", "Ge", "Si", "Si", "Ge", "Ge", "Ge", "Si", "Si", "Si", "Ge", "Si", "Ge", "Si", "Ge", "Si", "Ge", "H", "H", "H", "H", "Cl", "H", "H", "H", "Cl", "H", "H", "H", "H", "Cl", "Cl", "H", "Cl", "H", "Cl", "H"], "positions": [[8.3, 5.533, 2.959], [0.0, 8.3, 2.959], [8.3, 0.0, 2.959], [0.0, 2.767, 2.959], [2.767, 5.533, 2.959], [5.533, 8.3, 2.959], [2.767, 0.0, 2.959], [5.533, 2.767, 2.959], [9.683, 4.15, 4.343], [1.383, 6.917, 4.343], [9.683, 9.683, 4.343], [1.383, 1.383, 4.343], [4.15, 4.15, 4.343], [6.917, 6.917, 4.343], [4.15, 9.683, 4.343], [6.917, 1.383, 4.343], [7.483, 4.721, 2.046], [9.133, 6.326, 2.044], [0.831, 9.102, 2.049], [10.237, 7.505, 2.044], [7.467, 10.225, 2.018], [9.121, 0.841, 2.006], [10.257, 1.954, 2.036], [0.807, 3.582, 2.037], [3.584, 6.371, 2.0], [1.93, 4.685, 2.029], [6.342, 9.119, 2.042], [4.724, 7.488, 2.036], [1.928, 10.234, 2.017], [3.598, 0.842, 2.015], [6.372, 3.599, 2.017], [4.704, 1.916, 2.021], [0.032, 5.539, 5.674], [2.717, 8.308, 5.779], [11.078, 0.031, 5.759], [2.748, 2.786, 5.67], [5.542, 5.517, 5.718], [8.285, 8.279, 5.682], [5.546, 11.053, 5.692], [8.301, 2.77, 5.821], [1.367, 4.159, 7.018], [4.149, 6.887, 7.173], [1.377, 9.743, 7.172], [4.137, 1.352, 7.029], [6.882, 4.174, 7.166], [9.679, 6.892, 7.046], [6.929, 9.679, 7.079], [9.748, 1.413, 7.179], [2.724, 5.425, 8.551], [5.549, 8.31, 8.479], [2.787, 11.083, 8.508], [5.498, 2.732, 8.519], [8.299, 5.524, 8.446], [11.076, 8.286, 8.488], [8.358, 11.072, 8.522], [0.117, 2.782, 8.451], [3.631, 3.568, 9.91], [6.93, 6.913, 9.755], [4.184, 9.692, 9.802], [6.897, 1.338, 9.946], [9.718, 4.119, 9.786], [1.403, 6.907, 9.939], [9.675, 9.613, 9.861], [1.863, 1.823, 9.766], [4.254, 4.237, 12.175], [8.011, 8.508, 11.148], [5.215, 0.193, 11.17], [8.157, 2.96, 11.22], [8.508, 8.031, 13.42], [2.843, 8.354, 11.237], [0.931, 12.721, 11.922], [-0.276, 5.738, 11.209], [6.032, 6.053, 10.563], [5.154, 5.399, 12.13], [0.042, 5.234, 12.615], [1.968, 9.244, 12.133], [7.375, 9.258, 14.598], [6.926, 9.61, 11.298], [7.202, 4.096, 11.625], [5.555, -0.245, 12.543], [8.06, 6.104, 13.934], [-1.388, 6.794, 11.381], [10.562, 10.392, 10.757], [-0.307, 11.922, 11.946], [0.585, 14.102, 12.315], [10.469, 8.4, 13.866], [2.635, 4.844, 13.272], [3.77, 7.521, 12.141], [5.214, 2.85, 13.348], [-2.27, 13.464, 12.5], [2.148, 11.961, 13.393], [4.137, 1.211, 11.284]], "held_atoms": [0, 1, 2, 3, 4, 5, 6, 7, 8, 9, 10, 11, 12, 13, 14, 15, 16, 17, 18, 19, 20, 21, 22, 23, 24, 25, 26, 27, 28, 29, 30, 31], "kicked_atoms": [69, 75, 87], "direction_of_the_kick": [0, 0, 1], "moves_of_over_0.2_Å_by_the_end_of_the_trial_at_5.831_eV": {"Ge 48": [-0.16, 0.17, 0.03], "Ge 53": [0.17, 0.07, 0.08], "Si 58": [-0.13, -0.2, -0.11], "Ge 61": [0.3, 0.29, 0.17], "Si 66": [-0.13, -0.29, -0.02], "Ge 69": [1.18, -1.29, 5.76], "Si 70": [0.48, -0.3, -0.02], "Ge 71": [0.33, -0.06, -0.04], "H 72": [-0.03, 0.22, -0.01], "H 73": [0.4, -0.23, -0.05], "H 74": [0.57, -0.51, -0.37], "H 75": [1.37, -0.88, 4.23], "Cl 76": [-0.25, 0.02, -0.23], "H 79": [-0.14, -0.32, -0.03], "H 81": [0.42, -0.21, 0.49], "H 82": [-0.1, 0.29, 0.04], "H 83": [0.33, 0.88, 0.29], "H 84": [1.74, -0.88, 0.44], "Cl 85": [-0.15, 0.16, 0.22], "Cl 86": [0.42, 0.58, -0.02], "H 87": [1.42, -0.33, 3.77], "Cl 88": [-0.18, -0.13, 0.01], "Cl 90": [-0.49, -1.51, -0.9], "H 91": [-0.13, -0.29, 0.05]}}, "run_times": ["r²SCAN relaxation in VASP (92 atoms): 562 s on 32 vCPUs (AMD EPYC).", "single point in VASP (r²SCAN), 6 runs (89 to 92 atoms): 88 to 897 s each on 32 vCPUs (AMD EPYC, Intel Xeon).", "single points of a free atom or molecule in VASP, in several spin states (r²SCAN), 3 runs (3 atoms): 55 to 71 s each on 16 vCPUs (AMD EPYC, Intel Xeon).", "a leg of a r²SCAN trajectory in VASP, 8 runs (92 atoms): 1,017 to 4,583 s each on 32 vCPUs (AMD EPYC).", "single points in VASP (r²SCAN, r²SCAN+rVV10, PBEsol, RPBE), 2 runs (89 to 92 atoms): 124 to 487 s each on 32 vCPUs (AMD EPYC).", "single points of a free atom or molecule in VASP, in several spin states (r²SCAN, r²SCAN+rVV10, PBEsol, RPBE) (3 atoms): 124 s on 16 vCPUs (Intel Xeon).", "r²SCAN single point in VASP, with Bader's charges by critic2 (92 atoms): 125 s on 32 vCPUs (AMD EPYC).", "single points in VASP (r²SCAN, HSE06), 2 runs (89 to 92 atoms): 1,290 to 3,073 s each on 32 vCPUs (AMD EPYC).", "single points of a free atom or molecule in VASP, in several spin states (r²SCAN, HSE06) (3 atoms): 90 s on 16 vCPUs (AMD EPYC)."]}